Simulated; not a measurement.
{"formula": "Ir(SH)Se", "space_group": "P3m1", "property": "Bader charges", "method": {"name": "r²SCAN+rVV10, with Bader's analysis of the density", "program": "our DFT code", "known_error": "In our tests on over 100 crystals, our DFT code's and VASP's mean charges of an element differed by 0.01 e in the median, and by about 0.3 e at most, in perchlorates, where our DFT code's match a calculation with all the electrons."}, "notes": ["A Bader charge is not an oxidation state: in a salt it's usually smaller, and in an alloy it also counts how the atoms share the space.", "Our own script averages the atoms' charges, and gives any maximum of the density on a bond between two like atoms of a non-metal or metalloid to those atoms.", "The values leave out spin–orbit coupling.", "The remaining notes are on the crystal's structure and ground state.", "The gap in r²SCAN+rVV10 is typically 20 to 30% too narrow, by our tests.", "With spin–orbit coupling a gap in r²SCAN+rVV10 is usually too narrow, so it needn't be nearer the real one than the gap without."], "caution": "The crystal's structure or ground state is in some doubt; see the notes after the results.", "values": {"mean_charges_e": {"Ir": 0.42, "H": 0.03, "Se": -0.28, "S": -0.18}, "mean_basin_volumes_Å3": {"Ir": 17.3, "H": 5.6, "Se": 24.8, "S": 18.0}}, "structure": {"cell": {"a": 3.685, "c": 5.588}, "sites": [["Ir", "1a", 0, 0, 0], ["H", "1b", "1/3", "2/3", 0.4251], ["Se", "1c", "2/3", "1/3", 0.7626], ["S", "1b", "1/3", "2/3", 0.1815]], "relaxed_in": "r²SCAN+rVV10", "starting_structure": "a calculated one from the Alexandria database"}, "ground_state": {"method": "r²SCAN+rVV10", "program": "our DFT code", "energy_above_hull_meV_per_atom": 31, "magnetic_order": "none"}, "notes_on_the_results": {"notes": ["The remaining notes are on the crystal's structure and ground state.", "The crystal's relaxation moved far from the starting structure.", "The crystal's relaxation began in space group Cm with 4 atoms in the primitive cell, and ended within 0.03 Å of the higher symmetry of space group P3m1."]}, "run_times": {"this_property": ["Our DFT code, r²SCAN+rVV10 single point with Bader charges (4 atoms, 576 k-points): 31 s on 4 vCPUs (Intel Xeon)."]}}